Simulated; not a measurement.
{"property": "formation energy and charge levels of a defect in a 2D semiconductor or insulator", "host": "monolayer GaS (GaSe type)", "formula": "GaS", "defect": "O on a site of S beside a vacancy on a site of S in the same plane of atoms", "symbol": "O_S–v_S", "series": ["Atoms on a site of S, beside a vacancy on a site of S in the same plane of atoms, in monolayer GaS, with what is put in changing", "Monolayers with O on the site of an anion beside a vacancy on the site of an anion in the same plane of atoms, with the host changing"], "method": "Plane-wave PAW DFT in our DFT code, on a free-standing monolayer that repeats only in its plane, with no symmetry and no vibrations. r²SCAN+rVV10 made 73 rough relaxations in a cell of 48 sites at one k-point, from different sites, remade bonds, random moves and net spins, and from the lowest neutral shapes among 120 relaxations in a learned potential. The search had no starts from the learned potential PET-MAD. In 3,051 other cases its starts gave a neutral form over 0.1 eV (4% of a typical gap) below the other first starts' in 1.0%, and such a form of another defect in 2.4%. That test covered only neutral states. r²SCAN+rVV10 relaxed the lowest few at each charge in the main cell of 144 sites at Γ, and HSE06, which has no dispersion here, relaxed the lowest few of those, and each charge's shape at the next. r²SCAN+rVV10 also tried HSE06's lowest. rev-vdW-DF2 relaxed only r²SCAN+rVV10's lowest, or failing that HSE06's. Each of these three functionals has its own lattice, which is held. Forces were brought under 0.025 eV/Å. The charges from −2 to +2 were tried. The screened hybrid is a single point on HSE06's structure. It is r²SCAN with a share of exact exchange that follows the sheet's calculated screening, from 15% at short range to 100% at long range. Spin–orbit coupling is only in the values that name it, which are single points with any moment along the normal. Each listed charge's lowest state in the main cell was tested by our DFT code's search for lower electronic states. A charged cell is corrected to a lone defect by our own form of the dielectric-slab correction (after Komsa and others, Phys. Rev. X 4, 031044), with r²SCAN+rVV10's static polarisabilities and the far atoms' potentials.", "lab_check_and_known_error": "This kind missed its lab check for levels, sites and ionisation energies, and passed it for the type of doping. The levels were measured by tunnelling in Mo and W dichalcogenides on substrates, while these sheets are free, and are themselves uncertain by 0.1 to 0.35 eV. With spin–orbit shifts added, HSE06's one-electron levels missed 21 measured depths by 0.30 eV on average (14% of the gap, against a mark of 10%), mostly by being shallower, and ordered 87% of clearly different pairs rightly. Its charge transition levels missed 12 by 0.29 eV (15%), the screened hybrid's by 0.27 (14%), and both ordered only 55% rightly. HSE06 had the measured type of doping in 24 of 26 cases, and the site, shape or spin in 10 of 14, some of them measured on thicker crystals, and two hosts' ionisation energies missed by 3% on average. Before doubtful measurements were set aside those were 25 of 29, 10 of 15 and, for three hosts, 6%. No formation energy was checked against a measurement. In r²SCAN+rVV10, and mostly in Mo and W dichalcogenides, a cell about twice as large moved formation energies and levels by 0.02 eV on average (under 1% of the mean energy or gap), though a shallow carrier's can move by 0.2. In that functional VASP repeated 49 formation energies to 0.02 eV on average (0.7% of their mean size), and 99 levels to under 0.01 eV (0.3% of the gap). In 59 cases from across this kind, a search with three times the starts found an HSE06 state that was over 0.1 eV lower (4% of a typical gap) at 10 of 195 charges, by up to 0.85 eV, though at none in a Mo or W dichalcogenide.", "definitions": "A defect counts as named while its guests stay near their sites and no other atom leaves its own by most of a bond. Other defects of the same atoms, such as swaps, weren't searched in full. Charge transition levels are thermodynamic, between the lowest shapes and spins found at each charge, and include the weakly screened energy of charging a sheet in vacuum. Of the band gaps, only the screened hybrid's and G₀W₀'s have that energy too, so a level just beyond another method's edge (a negative depth) can be inside a free sheet's gap. The screened hybrid's depths can be a few tenths of an eV too large, as its gap is mostly wider than G₀W₀'s and lacks spin–orbit coupling. A substrate or a dielectric would narrow the gap, and make donors and acceptors shallower. A carrier spreads over the cell if its mean weight on the outer half of the atoms is over 60% of that on all. A charge that is only such a carrier isn't counted, and a method that doesn't hold a charge has no value for its levels. A defect that is positive at mid-gap acts as a donor, and one that is negative as an acceptor, while a neutral one may still be a deep trap. There two charges are given where a level lies within 0.1 eV, and a neutral defect's spread carrier counts as given up. The screening length is 2π times the in-plane polarisability. One-electron levels are Kohn–Sham eigenvalues above that method's valence band, aligned by the far atoms with no charge correction. They're among the ten bands on either side of the last filled one, less those that spread over the cell. Without spin or spin–orbit coupling each holds two electrons. HSE06's solid reservoirs have r²SCAN+rVV10's cells, which are scaled to its own minimum unless they hold layers, chains or molecules. In a limit that is rich in one of the host's elements, the monolayer sets the other's, and no further compound is considered. A method in which the monolayer is unstable against its elements has no such limits. Heights count from the bent sheet, and nearest atoms are in Å from the defect's middle, with z along the normal. Moments are Hirshfeld's. A small v is a vacancy.", "notes": ["In HSE06 the charge +2 is stable over less than 0.15 eV, which is within the method's error.", "In HSE06 the charge -2 is stable over less than 0.15 eV, which is within the method's error."], "host_values": {"lattice_constants_Å": {"HSE06": [3.598], "r²SCAN+rVV10": [3.577], "rev-vdW-DF2": [3.61]}, "bonds_in_HSE06_Å": {"Ga–S": [2.33], "Ga–Ga": [2.46]}, "band_gap_eV": {"HSE06": 3.24, "screened hybrid": 4.29, "r²SCAN+rVV10": 2.81, "rev-vdW-DF2": 2.43, "r²SCAN+rVV10 with spin–orbit coupling": 2.8, "G₀W₀ from r²SCAN, on HSE06's structure": 4.25}, "valence_band_from_the_vacuum_eV": {"HSE06": -6.78, "screened hybrid": -7.34, "r²SCAN+rVV10": -6.49, "rev-vdW-DF2": -6.45, "r²SCAN+rVV10 with spin–orbit coupling": -6.49}, "static_screening_length_in_r²SCAN+rVV10_Å": 32.8, "carriers_trapped_by_the_perfect_sheet": {"about": "In the same cells and methods, the sheet with no defect was searched for a pair of holes or of electrons that traps itself, from joined atoms and broken bonds, and in HSE06 for a single carrier, from a few distortions. A positive depth means that they are lower trapped than in the band, and a negative one that the state is metastable. No barrier to trapping was calculated, and none of this was checked against a measurement.", "states": [{"carriers": "two electrons", "structure_in_HSE06": "Of the host's atoms, these have drawn together: Ga–Ga from 4.36 to 2.71 Å. Of the host's atoms, these have drawn apart: Ga–S from 2.33 to 3.26 Å and Ga–S from 2.33 to 3.27 Å.", "transition": "(0/-2)", "below_the_conduction_band_eV": {"HSE06": -0.64, "screened hybrid": -0.13, "r²SCAN+rVV10": -0.77}}, {"carriers": "a hole", "structure_in_HSE06": "No bond is made or broken. The largest moment is 0.12 μB, on Ga.", "transition": "(+1/0)", "above_the_valence_band_eV": {"HSE06": -0.27, "screened hybrid": 0.25}}, {"carriers": "two holes", "structure_in_HSE06": "Of the host's atoms, these have drawn apart: Ga–Ga from 2.46 to 4.32 Å.", "transition": "(+2/0)", "above_the_valence_band_eV": {"HSE06": -0.43, "screened hybrid": 0.01, "r²SCAN+rVV10": -0.83}}]}, "formation_energy_eV_per_formula_unit": {"HSE06": -1.55, "r²SCAN+rVV10": -1.46, "rev-vdW-DF2": -1.28}}, "formation_energy_when_neutral_eV": {"from O₂ gas and α-S": {"HSE06": 1.92, "r²SCAN+rVV10": 1.68, "rev-vdW-DF2": 1.24}, "on the two limits": "They are lower bounds, since a guest's own compounds with the host's elements may form first, which can raise them by several eV.", "Ga-rich, with O from O₂ gas": {"HSE06": -1.18, "r²SCAN+rVV10": -1.25, "rev-vdW-DF2": -1.31}, "S-rich, with O from O₂ gas": {"HSE06": 1.92, "r²SCAN+rVV10": 1.68, "rev-vdW-DF2": 1.24}}, "energy_to_part_it_into_its_two_neutral_defects_eV": {"HSE06": -0.03, "r²SCAN+rVV10": -0.05, "rev-vdW-DF2": -0.03}, "charge_with_the_Fermi_level_at_mid_gap": {"HSE06": "0", "screened hybrid": "0", "r²SCAN+rVV10": "0", "rev-vdW-DF2": "0"}, "charges_stable_within_the_gap": {"HSE06": [2, 1, 0, -1, -2], "screened hybrid": [2, 1, 0, -1, -2]}, "charge_transition_levels": [{"transition": "(+2/+1)", "from_the_vacuum_eV": {"HSE06": -6.72, "screened hybrid": -6.84, "r²SCAN+rVV10": -6.9, "rev-vdW-DF2": -6.93, "r²SCAN+rVV10 with spin–orbit coupling": -6.9}, "above_the_valence_band_eV": {"HSE06": 0.05, "screened hybrid": 0.5, "r²SCAN+rVV10": -0.41, "rev-vdW-DF2": -0.48, "r²SCAN+rVV10 with spin–orbit coupling": -0.41}, "below_the_conduction_band_eV": {"HSE06": 3.19, "screened hybrid": 3.79, "r²SCAN+rVV10": 3.22, "rev-vdW-DF2": 2.91, "r²SCAN+rVV10 with spin–orbit coupling": 3.22}}, {"transition": "(+1/0)", "from_the_vacuum_eV": {"HSE06": -6.22, "screened hybrid": -6.25, "r²SCAN+rVV10": -6.28, "rev-vdW-DF2": -6.35, "r²SCAN+rVV10 with spin–orbit coupling": -6.28}, "above_the_valence_band_eV": {"HSE06": 0.55, "screened hybrid": 1.08, "r²SCAN+rVV10": 0.21, "rev-vdW-DF2": 0.09, "r²SCAN+rVV10 with spin–orbit coupling": 0.21}, "below_the_conduction_band_eV": {"HSE06": 2.68, "screened hybrid": 3.21, "r²SCAN+rVV10": 2.6, "rev-vdW-DF2": 2.34, "r²SCAN+rVV10 with spin–orbit coupling": 2.59}}, {"transition": "(0/-1)", "from_the_vacuum_eV": {"HSE06": -4.35, "screened hybrid": -4.45, "r²SCAN+rVV10": -4.42, "rev-vdW-DF2": -4.54, "r²SCAN+rVV10 with spin–orbit coupling": -4.42}, "above_the_valence_band_eV": {"HSE06": 2.42, "screened hybrid": 2.88, "r²SCAN+rVV10": 2.07, "rev-vdW-DF2": 1.91, "r²SCAN+rVV10 with spin–orbit coupling": 2.07}, "below_the_conduction_band_eV": {"HSE06": 0.81, "screened hybrid": 1.41, "r²SCAN+rVV10": 0.73, "rev-vdW-DF2": 0.52, "r²SCAN+rVV10 with spin–orbit coupling": 0.73}}, {"transition": "(-1/-2)", "from_the_vacuum_eV": {"HSE06": -3.56, "screened hybrid": -3.6, "r²SCAN+rVV10": -3.54, "rev-vdW-DF2": -3.75, "r²SCAN+rVV10 with spin–orbit coupling": -3.54}, "above_the_valence_band_eV": {"HSE06": 3.21, "screened hybrid": 3.73, "r²SCAN+rVV10": 2.96, "rev-vdW-DF2": 2.69, "r²SCAN+rVV10 with spin–orbit coupling": 2.95}, "below_the_conduction_band_eV": {"HSE06": 0.03, "screened hybrid": 0.56, "r²SCAN+rVV10": -0.15, "rev-vdW-DF2": -0.27, "r²SCAN+rVV10 with spin–orbit coupling": -0.15}}], "agreement_of_the_methods": "HSE06, r²SCAN+rVV10 and rev-vdW-DF2 agree on the sign of the formation energy from the elements, and span 0.68 eV, or 35% of the largest. HSE06, screened hybrid, r²SCAN+rVV10 and rev-vdW-DF2 agree on its charge at mid-gap. From the vacuum, the 4 functionals' (+2/+1) levels span 0.21 eV, or 6% of HSE06's gap. From the vacuum, the 4 functionals' (+1/0) levels span 0.13 eV, or 4% of HSE06's gap. From the vacuum, the 4 functionals' (0/-1) levels span 0.19 eV, or 6% of HSE06's gap. From the vacuum, the 4 functionals' (-1/-2) levels span 0.21 eV, or 6% of HSE06's gap.", "states": [{"charge": 2, "method": "HSE06", "net_spin_μB": 0, "structure": "One O lies 0.59 Å inwards and 0.12 Å sideways from a site of S, with 3 Ga at 1.87, 1.97 and 1.99 Å. Around a taken site of S, Ga–Ga has closed from 3.60 to 3.07 Å. A site of S is empty, and around it Ga–Ga is 4.29 (×2) and 4.52 Å, against 3.60 Å in the perfect sheet. The two sites are 3.60 Å apart, in one plane of atoms. The sheet bends by 0.2 Å across the cell.", "Bader_charges_e": ["O -1.30"], "one_electron_levels_in_the_gap_eV": {"HSE06": ["1.65: empty, 75% on Ga, 24% on S", "2.61: empty, 72% on Ga, 26% on S", "2.70: empty, 71% on Ga, 27% on S", "2.90: empty, 58% on Ga, 36% on S, 6% on O"], "r²SCAN+rVV10 with spin–orbit coupling": ["1.08 (×2): empty", "2.09 (×2): empty", "2.21 (×2): empty", "2.47 (×2): empty"]}, "charge_correction_eV": 3.07, "nearest_atoms": ["O 0.91 -1.62 1.57", "Ga -0.71 -0.97 0.90", "Ga 2.53 -0.61 1.07", "Ga 0.95 -3.55 1.09", "Ga 1.22 2.84 0.97", "Ga -3.07 2.88 1.01", "S -2.52 -1.46 2.22", "S 2.53 1.49 2.21", "S 4.35 -1.52 2.21", "S -0.83 -4.56 2.22", "S 2.67 -4.57 2.23", "S 0.87 4.69 2.25", "S -4.46 1.63 2.27", "Ga 0.91 -3.62 -1.39", "S -2.70 4.73 2.26"]}, {"charge": 1, "method": "HSE06", "net_spin_μB": 1, "structure": "One O lies 0.61 Å inwards and 0.06 Å sideways from a site of S, with 3 Ga at 1.89 and 1.96 (×2) Å. A site of S is empty, and around it Ga–Ga is 3.41, 3.71 and 3.99 Å, against 3.60 Å in the perfect sheet. The two sites are 3.60 Å apart, in one plane of atoms. The sheet bends by 0.2 Å across the cell.", "largest_moments_μB": ["Ga 0.24", "Ga 0.20", "Ga 0.09", "Ga 0.07", "Ga 0.05"], "Bader_charges_e": ["O -1.31"], "one_electron_levels_in_the_gap_eV": {"HSE06": ["0.56: up, filled, 67% on Ga, 32% on S", "2.47: up, empty, 71% on Ga, 25% on S", "2.84: up, empty, 69% on Ga, 30% on S", "3.03: up, empty, 60% on Ga, 35% on S, 5% on O", "1.49: down, empty, 72% on Ga, 27% on S", "2.73: down, empty, 69% on Ga, 27% on S", "3.04: down, empty, 60% on Ga, 35% on S, 5% on O", "3.16: down, empty, 66% on Ga, 34% on S"], "r²SCAN+rVV10 with spin–orbit coupling": ["0.32: filled", "0.92: empty", "1.95: empty", "2.15: empty", "2.40: empty", "2.60 (×2): empty", "2.64: empty"]}, "charge_correction_eV": 0.78, "nearest_atoms": ["O 0.90 -1.59 1.54", "Ga -0.69 -0.79 0.90", "Ga 2.53 -0.61 1.06", "Ga 0.93 -3.51 1.08", "Ga 0.77 2.62 1.03", "Ga -2.64 2.69 1.05", "S 2.46 1.47 2.15", "S -2.49 -1.47 2.18", "S -4.34 1.61 2.21", "S 4.35 -1.53 2.21", "S -0.82 -4.57 2.22", "S 0.85 4.62 2.20", "S 2.66 -4.57 2.22", "S -2.66 4.68 2.22", "Ga 0.91 -3.62 -1.39", "Ga 2.69 -0.53 -1.40"]}, {"charge": 0, "method": "HSE06", "net_spin_μB": 0, "structure": "One O lies 0.61 Å inwards from a site of S, with 3 Ga at 1.91 and 1.96 (×2) Å. A site of S is empty, and around it Ga–Ga is 2.78, 3.38 and 3.60 Å, against 3.60 Å in the perfect sheet. The two sites are 3.59 Å apart, in one plane of atoms. Of the host's atoms, these have drawn together: Ga–Ga from 3.60 to 2.78 Å. The sheet bends by 0.2 Å across the cell.", "Bader_charges_e": ["O -1.31"], "one_electron_levels_in_the_gap_eV": {"HSE06": ["0.56: filled, 62% on Ga, 38% on S", "2.50: empty, 69% on Ga, 27% on S", "3.10: empty, 62% on Ga, 34% on S", "3.22: empty, 63% on Ga, 36% on S"], "r²SCAN+rVV10 with spin–orbit coupling": ["0.43 (×2): filled", "1.99 (×2): empty", "2.66 (×2): empty", "2.74 (×2): empty"]}, "nearest_atoms": ["O 0.89 -1.57 1.55", "Ga -0.69 -0.68 0.93", "Ga 2.52 -0.60 1.07", "Ga 0.92 -3.48 1.08", "Ga 0.48 2.48 1.12", "Ga -2.30 2.53 1.13", "S 2.40 1.46 2.15", "S -4.25 1.59 2.20", "S -2.47 -1.48 2.18", "S 4.36 -1.54 2.21", "S 0.84 4.59 2.19", "S -0.82 -4.58 2.22", "S 2.66 -4.57 2.21", "S -2.63 4.63 2.20", "Ga 0.92 -3.61 -1.38", "Ga 2.69 -0.52 -1.39"]}, {"charge": -1, "method": "HSE06", "net_spin_μB": 1, "structure": "One O lies 0.60 Å inwards and 0.09 Å sideways from a site of S, with 3 Ga at 1.91, 1.93 and 1.97 Å. Around a taken site of S, Ga–Ga has closed from 3.60 to 3.09 Å. A site of S is empty, and around it Ga–Ga is 2.69, 2.82 and 3.58 Å, against 3.60 Å in the perfect sheet. The two sites are 3.59 Å apart, in one plane of atoms. Of the host's atoms, these have drawn together: Ga–Ga from 3.60 to 2.69 Å. The sheet bends by 0.1 Å across the cell.", "largest_moments_μB": ["Ga 0.25", "Ga 0.14", "Ga 0.10", "Ga 0.09"], "Bader_charges_e": ["O -1.31"], "one_electron_levels_in_the_gap_eV": {"HSE06": ["0.14: up, filled, 63% on S, 36% on Ga", "0.54: up, filled, 56% on Ga, 43% on S", "1.63: up, filled, 68% on Ga, 29% on S", "0.08: down, filled, 63% on S, 35% on Ga", "0.18: down, filled, 63% on S, 37% on Ga", "0.70: down, filled, 61% on Ga, 38% on S", "2.53: down, empty, 69% on Ga, 28% on S"], "r²SCAN+rVV10 with spin–orbit coupling": ["0.08 (×2): filled", "0.15: filled", "0.18: filled", "0.49: filled", "0.59: filled", "1.48: filled", "2.10: empty"]}, "charge_correction_eV": 0.76, "nearest_atoms": ["O 0.93 -1.59 1.57", "Ga 0.28 2.26 1.17", "Ga 0.89 -3.43 1.06", "Ga 2.51 -0.58 1.10", "Ga -0.58 -0.43 1.05", "Ga -2.39 2.65 1.15", "S 2.40 1.46 2.20", "S -2.49 -1.42 2.15", "S -4.31 1.63 2.20", "S 0.78 4.56 2.22", "S -0.85 -4.54 2.20", "S 2.63 -4.56 2.20", "S 4.36 -1.54 2.22", "Ga 0.88 -3.57 -1.40", "Ga 2.64 -0.51 -1.37", "S -2.72 4.72 2.25"]}, {"charge": -2, "method": "HSE06", "net_spin_μB": 0, "structure": "One Ga lies 1.08 Å sideways from a site of Ga, with 3 Ga at 2.50 (×2) and 2.56 Å and 1 S at 2.56 Å. From it, that site's other neighbours are 1 S at 3.15 Å. One O lies 0.59 Å inwards and 0.19 Å sideways from a site of S, with 3 Ga at 1.88, 1.93 and 1.97 Å. Around a taken site of S, Ga–Ga has closed from 3.60 to 3.02 Å. A site of S is empty, and around it Ga–Ga is 3.70 Å, against 3.60 Å in the perfect sheet. The sheet bends by 0.2 Å across the cell.", "Bader_charges_e": ["Ga +0.40", "O -1.32"], "one_electron_levels_in_the_gap_eV": {"HSE06": ["0.23: filled, 63% on S, 36% on Ga", "0.33: filled, 61% on S, 38% on Ga", "0.76: filled, 57% on Ga, 42% on S", "1.65: filled, 69% on Ga, 29% on S"], "r²SCAN+rVV10 with spin–orbit coupling": ["0.01 (×2): filled", "0.24 (×2): filled", "0.34 (×2): filled", "0.71 (×2): filled", "1.57 (×2): filled"]}, "charge_correction_eV": 3.1, "nearest_atoms": ["Ga -0.16 0.77 1.22", "O 0.72 -2.79 1.59", "Ga 0.66 -4.59 1.02", "Ga 2.24 -1.69 1.14", "Ga -0.78 -1.64 1.04", "Ga -2.58 1.59 1.24", "S 2.13 0.33 2.27", "Ga 0.45 1.37 -1.13", "S 0.57 3.61 2.39", "Ga 3.96 1.44 1.32", "S -2.74 -2.56 2.16", "S -4.57 0.51 2.21", "S 2.38 -5.71 2.19", "S -1.11 -5.66 2.16", "S 4.11 -2.67 2.24", "Ga 2.29 4.60 1.36", "Ga 2.36 -1.62 -1.34", "Ga 0.63 -4.68 -1.44", "Ga -1.12 4.64 1.32"]}], "run_times": ["r²SCAN+rVV10 single point in our DFT code (48 atoms): 14 s on 4 vCPUs (AMD EPYC).", "r²SCAN+rVV10 rough relaxations of the search, up to eight in turn, in our DFT code, 16 runs (47 atoms): 77 to 749 s each on 4 vCPUs (AMD EPYC 9755).", "relaxations with a learned potential, and not DFT (47 atoms): 7 s on one shared H100.", "r²SCAN+rVV10 single point in our DFT code, 7 runs (143 to 144 atoms): 40 to 258 s each on 16 vCPUs (AMD EPYC, AMD EPYC 9755).", "r²SCAN+rVV10 relaxation in our DFT code, 7 runs (143 atoms): 202 to 450 s each on 16 vCPUs (AMD EPYC 9755).", "HSE06 single point in our DFT code (144 atoms): 17 s on one H200.", "HSE06 relaxation in our DFT code, 13 runs (143 atoms): 15 to 38 s each on one H100.", "HSE06 search for a lower electronic state in our DFT code, 5 runs (143 atoms): 43 to 56 s each on one H100.", "r²SCAN+rVV10 search for a lower electronic state in our DFT code, 5 runs (143 atoms): 343 to 564 s each on 16 vCPUs (AMD EPYC 9755).", "screened hybrid single point in our DFT code (144 atoms): 36 s on one H200.", "screened hybrid single point with a search for a lower electronic state in our DFT code, 5 runs (143 atoms): 52 to 137 s each on one H100.", "rev-vdW-DF2 single point in our DFT code (144 atoms): 67 s on 16 vCPUs (AMD EPYC).", "rev-vdW-DF2 relaxation with a search for a lower electronic state in our DFT code, 5 runs (143 atoms): 229 to 554 s each on 16 vCPUs (AMD EPYC 9755).", "r²SCAN+rVV10 spin–orbit single point in our DFT code (144 atoms): 14 s on one H200.", "r²SCAN+rVV10 spin–orbit single point with a search for a lower electronic state in our DFT code, 5 runs (143 atoms): 15 to 41 s each on one H100."]}